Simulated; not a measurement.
{"formula": "Ag2FeBr4", "space_group": "I-42m", "property": "refractive index and optical absorption", "method": {"name": "r²SCAN+U+rVV10 by independent particles, moved to HSE06's gap, without excitons, local fields, phonons or spin–orbit coupling", "program": "dft", "known_error": "We have no test on magnets, and in our tests on 54 other crystals with direct gaps over 1.2 eV, it missed the refractive index measured below the gap by 3% on average."}, "notes": ["In a magnet one shift for all transitions is crude, and those within an ion's own shell, which colour many such crystals, are missing.", "The onsets share the error of HSE06's gap. In our tests on 44 magnetic insulators of 3d metals, HSE06 missed the measured gap, mostly an edge of absorption, by 0.7 eV on average, and was usually too wide.", "The remaining notes are on the crystal's structure and ground state.", "In our tests on five chlorides and bromides, the gap in r²SCAN with a U was up to 1.5 eV too narrow.", "r²SCAN+U+rVV10 can choose the wrong magnetic order, or give one to a crystal that really has none."], "values": {"refractive_index_at_long_wavelengths": 1.93, "electronic_permittivity": 3.73, "refractive_index_at_589_nm": 1.99, "refractive_index_at_589_nm_by_polarisation": {"across c": 1.98, "along c": 2.02}, "birefringence_at_long_wavelengths": 0.027, "birefringence_at_589_nm": 0.032, "abbe_number": 19, "onset_of_direct_absorption_at_1_per_μm_eV": 3.28, "onset_above_band_gap_eV": 0.49, "onset_of_direct_absorption_at_10_per_μm_eV": 3.86, "direct_absorption_at_589_nm_per_μm": 0, "efficiency_of_an_ideal_solar_cell_0.5_μm_thick_by_direct_absorption_percent": 2.0}, "structure": {"cell": {"a": 5.832, "c": 12.115}, "sites": [["Ag", "4d", 0, 0.5, 0.25], ["Fe", "2a", 0, 0, 0], ["Br", "8i", 0.2526, 0.2526, 0.1091]], "relaxed_in": "r²SCAN+U+rVV10 (U = 2.5 eV on Fe)", "starting_structure": "a calculated one from the Alexandria database"}, "ground_state": {"method": "r²SCAN+U+rVV10", "program": "dft", "energy_above_hull_meV_per_atom": 80, "magnetic_order": "antiferromagnetic"}, "notes_on_the_results": {"notes": ["Every transition is moved up by 0.81 eV, which makes the least direct gap 3.18 eV, as in HSE06. The band gap in HSE06 is 2.78 eV, and without phonons nothing is absorbed between the two.", "The transition across r²SCAN+U+rVV10's least direct gap is forbidden or nearly so: its Kane energy 2|p|²/m is under 0.01 eV. The first transition at that point whose mean Kane energy is 1 eV or more lies 2.52 eV higher.", "Some polarisation reaches 1 per μm at 3.26 eV, and at 3.44 eV all of them do, a spread of 0.18 eV. By axis, it is first reached at 3.26 eV across c and 3.44 eV along c.", "Up to 10 eV, the mean ε₂, smoothed by 0.1 eV, has peaks of 2.3 at 5.6 eV and 5.8 at 8.7 eV.", "Sunlight (AM1.5G) offers 3.2 mA/cm² above the band gap of 2.78 eV, of which a film 500 nm thick on a mirror, with no reflection at its front, absorbs 0.9 by direct transitions. With only the radiative loss of a perfect absorber with that gap, a film's efficiency would be 2.0%. With so indirect a gap a real film also absorbs with a phonon's help, as silicon does, and could be far more efficient."]}, "run_times": {"this_property": ["HSE06 single point with band energies (14 atoms, 16 k-points, bands at 3 k-points, spin-polarised): 47 s on 16 vCPUs (Intel Xeon).", "r²SCAN+U+rVV10 single point with independent-particle optics (14 atoms, 100 k-points, 50-point k-mesh for the optics, 165 bands, k·p interpolation between the k-points, spin-polarised): 47 s on 16 vCPUs (AMD EPYC).", "r²SCAN+U+rVV10 single point with independent-particle optics (14 atoms, 100 k-points, 1 k-point for the optics, 37 empty bands, spin-polarised): 27 s on 16 vCPUs (AMD EPYC).", "Together these used 32 vCPU-minutes."]}}